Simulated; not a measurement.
{"formula": "SrCaP2", "space_group": "P-62m", "property": "self-trapping of a carrier as a small polaron", "of": {"carrier": "electron"}, "method": {"name": "r²SCAN+rVV10 supercell at one k-point, searched from several distortions in PBEsol, with the carrier's self-interaction avoided by taking its energy from an orbital of the distorted, neutral cell and its forces from a run with a twentieth of it, and corrected for the cell's size", "program": "VASP 6.6.1, with our DFT code for the permittivities, and pydefect 0.10.1 for the correction", "known_error": "In 34 cases in oxides and halides, of which only three were free holes, it agreed with measurement on whether a carrier traps itself."}, "caution": "The crystal's structure or ground state is in some doubt; see the notes after the results.", "structure": {"cell": {"a": 7.794, "c": 5.924}, "sites": [["Sr", "3f", 0.3618, 0, 0], ["Ca", "3g", 0.6927, 0, 0.5], ["P", "2e", 0, 0, 0.194], ["P", "4h", "1/3", "2/3", 0.3093]], "relaxed_in": "r²SCAN+rVV10", "starting_structure": "a calculated one, made by putting other elements into a structure from the Materials Project or the Crystallography Open Database and relaxing it with the learned potential PET-OMat"}, "values": {"trapping_energy_eV": null}, "ground_state": {"method": "r²SCAN+rVV10", "program": "our DFT code", "energy_above_hull_meV_per_atom": 0, "magnetic_order": "none"}, "notes_on_the_results": {"notes": ["The supercell has 48 atoms, and its images lie 9.8 Å apart. In that cell, at one mean-value k-point, away from Γ, VASP relaxed four starting distortions with PBEsol, and then with r²SCAN+rVV10 the three lowest that stayed localised. In r²SCAN+rVV10, at that k-point, the undistorted cell's lowest empty orbital is 56% on P, 36% on Sr and 8% on Ca, counting only what lies within spheres about the atoms, which would miss much of it if it is s-like. The electron's level is the energy of the lowest empty orbital of the distorted, neutral cell.", "Self-trapping energy: not settled, since from one starting structure its level reached the other band edge, which a semilocal gap puts too near, and the method can't follow it there. Another starting structure left the electron on and around one P (one with 3 Ca, 1 P and 3 Sr neighbours), where it gains 0.39 eV over a free one at the conduction-band bottom, so by this method the trapping energy is at least that.", "In that state its level lies 1.05 eV below the conduction-band bottom. These numbers, and the structure below, are only for information and may be wrong.", "22% of its orbital is on one P, with 49% in all on three more P, up to 5.8 Å away. The first P's bond to P, of 2.26 Å, lengthens by 0.30 Å, its 3 bonds to Ca, of 3.00 Å, shorten by 0.11 Å, and its 3 bonds to Sr, of 3.05 Å, shorten by 0.01 Å.", "These energies already include pydefect's correction for the cell's small size, mostly for the ions' polarisation beyond it. It lowers the electron's energy by 0.10 eV and deepens its level by 0.20 eV, but those parts depend on the supercell. The correction uses a high-frequency permittivity of 5.9 to 8.7 by axis, and a static permittivity of 9.7 to 14.4 by axis.", "The remaining notes are on the crystal's structure and ground state.", "At its size, the gap in r²SCAN+rVV10 is typically 20 to 40% too narrow, by our tests, and can be under half the real one."]}, "run_times": {"this_property": ["Our DFT code, r²SCAN single point, 2 runs (12 atoms): 8 s (36 k-points) and 18 s (175 k-points) on 4 vCPUs (AMD EPYC).", "Our DFT code, r²SCAN single point with band energies (12 atoms, 96 k-points, bands at 65 k-points): 12 s on 16 vCPUs (AMD EPYC).", "Our DFT code, r²SCAN single point with band energies, 2 runs (12 atoms, 96 k-points): 12 s (bands at 6 k-points) and 19 s (bands at 22 k-points) on 4 vCPUs (AMD EPYC).", "Our DFT code, r²SCAN DFPT Γ-point phonons, permittivity and Born charges with their ground state (12 atoms, 96 k-points, further k-points of its own for the field's response): 1.7 min on 16 vCPUs (Intel Xeon).", "pydefect, finite-size charge corrections, 7 runs: 2 to 3 s each on 4 vCPUs (AMD EPYC), summing to 17 s."]}}